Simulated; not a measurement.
{"formula": "Mg2Ge", "space_group": "Fm-3m", "property": "an insulator's band gap by Slater's half-occupation idea, a semilocal stand-in for GW", "method": {"name": "the DFT-1/2 method, starting from the crystal as relaxed in r²SCAN", "program": "VASP 6.6.1; Quantum ESPRESSO 7.5 for the free atoms' tabulated potentials", "run_in": "PBEsol-1/2", "in_general": "Ferreira, Marques and Teles's method (2008) adds to PBEsol the change in an atom's potential on losing half an electron, cut off to give the widest gap. It is self-consistent, without spin–orbit coupling. Against Tran and Blaha's measured gaps (2017), ours average 0.3 eV too wide for 32 semiconductors (at worst 1.0), and too narrow for five wide-gap oxides (0.5), seven wide-gap halides (1.0), and copper(I) oxide and halides (0.9). Quantum ESPRESSO's atomic code gives that change in the potential, and VASP the levels. Our own scripts trim the change, add it to the PAW data, choose the shells and radii, and find the band edges.", "caveats": ["Its base functional and its rule for d shells were kept here partly because the alternatives overshot measured gaps further, and this crystal may have been among those compared."]}, "structure": {"cell": {"a": 6.367}, "sites": [["Mg", "8c", 0.25, 0.25, 0.25], ["Ge", "4a", 0, 0, 0]], "relaxed_in": "r²SCAN", "starting_structure": "a measured one from the Crystallography Open Database"}, "values": {"band_gap_in_PBEsol-1/2_in_eV": 1.43, "excess_of_the_least_direct_gap_over_the_band_gap_in_PBEsol-1/2_in_eV": 0.68}, "notes_on_the_results": {"notes": ["Band gap in PBEsol-1/2, by VASP, on the structure that r²SCAN gave: 1.43 eV, indirect, from Γ to X. The least direct gap is 2.11 eV, at Γ.", "In plain PBEsol, the valence top's projection on the atoms' orbitals is 94% Ge p. Half an electron was taken from Ge 4p.", "The radius was scanned on a coarser k-mesh, where plain PBEsol gives a gap of 0.05 eV. With Ge 4p's potential cut off at 1.90, 2.22 and 2.60 Å, the gap is 1.15, 1.40 and 1.28 eV, so 2.29 Å was taken, at the peak of a curve through those.", "With the correction, the projection is 95% Ge p at the valence top, and 42% Ge s, 28% Mg p and 23% Ge d at the conduction bottom. Only 13% of the bottom projects on the atoms' orbitals, so much of it lies outside their spheres, which those shares don't show.", "Band gap in r²SCAN itself, by our DFT code in the ground state: 0.44 eV, indirect, from Γ to X."]}, "run_times": {"this_calculation": ["VASP, PBEsol-1/2 ground state and band-edge search, with the coarser runs that choose the correction (3 atoms, 7×7×7 k-mesh): 34 s on 16 vCPUs (AMD EPYC)."]}}